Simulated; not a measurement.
{"formula": "Ba(ClO3)2·H2O", "space_group": "C2/c", "property": "point defect", "of": {"defect": "H vacancy"}, "method": {"name": "HSE06 supercell at one k-point, with the atoms held where r²SCAN left them after a search in PBEsol, and corrected for its size", "program": "VASP 6.6.1, with our DFT code for the band gap and the permittivities, and pydefect 0.10.1 for the correction"}, "notes": ["Charges from +3 to −1 were calculated, in a supercell of 96 atoms whose images lie 11.9 Å apart. There, at one mean-value k-point, away from Γ, VASP relaxed nine defect structures with PBEsol, and then, with r²SCAN, the best at each charge that the defect held. A relaxation stops, often at its first step in the second functional, once it is predicted to gain under 4 meV more in the first or 8 meV in the second, and that gain is counted. One that runs out of steps may have up to 50 meV left. The size correction (after Kumagai and Oba) uses a static permittivity of 6.2 to 7.9 by axis.", "Only the nearest neighbours are listed, so longer bonds may be left out.", "The remaining notes are on the crystal's structure and ground state.", "The gap in r²SCAN is typically 20 to 30% too narrow, by our tests."], "caution": "Some of these results are doubtful; see the notes after them.", "structure": {"cell": {"a": 12.572, "b": 7.858, "c": 8.922, "beta": 131.6}, "sites": [["Ba", "4e", 0, 0.1441, 0.25], ["H", "8f", 0.0419, 0.2715, 0.8651], ["Cl", "8f", 0.1953, 0.4755, 0.6928], ["O", "4e", 0, 0.8008, 0.25], ["O", "8f", 0.1153, 0.3605, 0.1191], ["O", "8f", 0.1523, 0.0174, 0.6364], ["O", "8f", 0.191, 0.4106, 0.5306]], "relaxed_in": "r²SCAN", "starting_structure": "a measured one from the Crystallography Open Database"}, "values": {"host_band_gap_eV": 7.1, "stable_charges": [1, 0, -1], "transition_levels": [{"charges": "+1/0", "above_valence_band_eV": 1.22, "below_conduction_band_eV": 5.88}, {"charges": "0/-1", "above_valence_band_eV": 3.02, "below_conduction_band_eV": 4.08}]}, "ground_state": {"method": "r²SCAN", "program": "our DFT code", "energy_above_hull_meV_per_atom": 97, "magnetic_order": "none"}, "notes_on_the_results": {"notes": ["VASP then ran HSE06 on three of the defect's structures and on the perfect cell, with the atoms held. Those are the states that were stable in r²SCAN or might become so, and the hybrid hasn't tested any other charge. The valence-band top is the perfect cell's highest level, moved by r²SCAN's step from its k-point to the true top, and the gap of 7.1 eV is HSE06's by our DFT code.", "As the Fermi level rises through the gap, the defect's charge goes from +1 to 0, then −1. (+1/0) lies 1.22 eV above the valence-band top and 5.88 eV below the conduction-band bottom. (0/−1) lies 3.02 eV above the valence-band top and 4.08 eV below the conduction-band bottom.", "Counting from the valence-band top, the study from r²SCAN's energies, in the same gap, has (+1/0) at 1.36 eV; (0/−1) at 3.01 eV.", "At a charge of −1, its nearest O (at first 0.97 Å away) moves about 0.25 Å outwards. At a charge of 0, with one unpaired electron and 90% of the atoms' spin on one O, one O atom nearby moves 1.1 Å away from the site, and then has 1 H at 0.99 Å. At a charge of +1, one O atom nearby moves 1.3 Å away from the site, and then has 1 H at 1.00 Å.", "At a charge of +1, HSE06 leaves a force of 0.7 eV/Å, net of any in the perfect cell, on an atom, so that state might gain up to some tenths of an eV by relaxing.", "HSE06 often makes so wide a gap too narrow, by a few tenths of an eV or, in the widest, by over 2 eV, so levels may lie further from one edge or both than is given, and one just inside the true gap may be missed."], "on_the_method": {"known_error": "This sort of defect wasn't checked systematically, but donors' levels deeper than 0.1 eV were 0.3 eV from measured ones on average, and anion vacancies' 0.5 eV."}}, "run_times": {"this_property": ["Our DFT code, r²SCAN single point (24 atoms, 3×3×3 k-mesh): 10 s on 4 vCPUs (Intel Xeon).", "Our DFT code, HSE06 single point with band energies (24 atoms, 16 k-points, bands at 4 k-points): 65 s on 16 vCPUs (AMD EPYC).", "Our DFT code, r²SCAN single point with band energies (24 atoms, 60 k-points, bands at 4 k-points): 9 s on 16 vCPUs (Intel Xeon).", "Our DFT code, r²SCAN DFPT Γ-point phonons, permittivity and Born charges with their ground state (24 atoms, 3×3×3 k-mesh, further k-points of its own for the field's response): 28 s on 16 vCPUs (AMD EPYC).", "pydefect, finite-size charge corrections, 10 runs: 2 to 3 s each on 4 vCPUs, summing to 22 s.", "Its runs, timed or not, include those on the perfect crystal, and the semilocal search for the defect's structures."]}}